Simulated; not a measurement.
{"formula": "Ba3NiSb2O9", "space_group": "P6_3/mmc", "property": "surface energy and band edges", "of": {"face": "(1 0 -1 1)", "terminations": ["half a plane of Ni, with Ba2O5 at 1.22 Å beneath it as cut", "BaO, with half a plane of Ni at 0.38 Å and BaO at 0.75 Å beneath it as cut"]}, "method": {"name": "r²SCAN+U (U = 2.4 eV on Ni) on a slab", "program": "dft", "known_error": "Magnets with a gap are untested, and on ten faces of other crystals ionisation energies were on average 0.8 eV too low in r²SCAN and 0.4 eV off in HSE06, and up to 1.7 and 1.1 too low. No slab in those tests had a U."}, "notes": ["The slab was started in the crystal's magnetic order, and no other was tried at the face.", "The band edges are the crystal's own, and leave out the face's states in the gap, which either side may hold.", "The moments are sizes, for each element's outermost atoms, however deep those lie. Each is within a sphere whose radius is about 0.4 of its atom's shortest bond, so a change in that bond at the face changes the value by that alone.", "The cut isn't flat, but goes round some atoms.", "The cut breaks 24.6 Ba–O (2.93 to 3.00 Å), 4.5 Ni–O (2.10 Å) and 1.1 Sb–O (1.93 Å) bonds per nm², for the two new faces together.", "The slab's two sides differ, so its energy and stress are their means, and any pair of numbers is in the order of the terminations.", "With a U, the d or f electrons at a face may have several states, and no other was sought.", "The slab is bare and stoichiometric. A learned potential (PET-OMat) chose its cut and starting positions, from which r²SCAN+U relaxed it, with its middle held. A reconstruction may have been missed.", "The values leave out spin–orbit coupling.", "The remaining notes are on the crystal's structure and ground state.", "In our tests on oxides of divalent Mn or Ni, the gap in r²SCAN with a U was mostly too narrow, by up to 1.8 eV.", "r²SCAN+U can choose the wrong magnetic order, or give one to a crystal that really has none."], "caution": "The crystal's structure or ground state is in some doubt; see the notes after the results.", "values": {"mean_surface_energy_J_per_m2": 0.98, "ionisation_energy_eV": [5.42, 4.76], "electron_affinity_eV": [1.93, 1.28], "filled_surface_states_above_valence_top_eV": 0.76, "empty_surface_states_below_conduction_bottom_eV": 1.12, "mean_tensile_surface_stress_averaged_over_directions_N_per_m": 0.2, "outer_atoms_move_out_from_slab_middle_A": [{"Ni": -0.63}, {"O": -0.04, "Ba": -0.21}], "moment_within_spheres_of_topmost_atoms_μB": [{"Ni": 1.53}, {"Ni": 1.53}], "their_moment_within_spheres_in_the_crystal_μB": [{"Ni": 1.73}, {"Ni": 1.73}]}, "structure": {"cell": {"a": 5.85, "c": 14.449}, "sites": [["Ba", "2b", 0, 0, 0.25], ["Ba", "4f", "1/3", "2/3", 0.0876], ["Ni", "2a", 0, 0, 0], ["Sb", "4f", "1/3", "2/3", 0.6513], ["O", "6h", 0.5183, 0.0366, 0.25], ["O", "12k", 0.1689, 0.3378, 0.5838]], "relaxed_in": "r²SCAN+U (U = 2.4 eV on Ni)", "starting_structure": "a calculated one from the Materials Project", "slab": {"atoms": 300, "thickness_A": 23.9, "surface_cell": {"a": 11.7, "b": 15.59, "gamma": 79.2}}}, "ground_state": {"method": "r²SCAN+U", "program": "dft", "energy_above_hull_meV_per_atom": 0, "magnetic_order": "antiferromagnetic"}, "notes_on_the_results": {"notes": ["A calculation of the band edges in HSE06 failed.", "The remaining notes are on the crystal's structure and ground state.", "A non-collinear magnetic order, of which none was calculated, is likely to be lower."]}, "run_times": {"this_property": ["The learned potential PET-OMat, first guess at the structure, which DFT may not use (60 atoms): 17 s on 4 vCPUs (AMD EPYC).", "The learned potential PET-OMat, screening and relaxations of candidate slabs, 5 runs: from 12 s (at most 96 atoms) to 20 min (at most 200 atoms, 8 faces) on 16 vCPUs (AMD EPYC), summing to 33 min.", "r²SCAN+U single point, 15 runs (spin-polarised): from 27 s (60 atoms, 16 k-points) to 25 min (300 atoms, 4 k-points, cell with vacuum) on 16 vCPUs (AMD EPYC), summing to 1.7 h.", "r²SCAN+U single point, 2 runs (300 atoms, 20 k-points, spin-polarised, cell with vacuum): 60 to 84 min each on 32 vCPUs (Intel Xeon).", "r²SCAN+U relaxation in a fixed cell, 5 runs (spin-polarised, cell with vacuum): from 1.7 min (60 atoms, 6 k-points, 8 steps) to 11 min (180 atoms, 6 k-points, 7 steps) on 16 vCPUs (AMD EPYC), summing to 34 min.", "r²SCAN+U relaxation in a fixed cell (300 atoms, 4 k-points, spin-polarised, cell with vacuum, 11 steps): 30 min on 32 vCPUs (AMD EPYC).", "r²SCAN+U single point with band energies (300 atoms, 4 k-points, bands at 14 k-points, spin-polarised, cell with vacuum): 30 min on 32 vCPUs (AMD EPYC).", "r²SCAN+U single point with band energies, 4 runs (8 k-points, spin-polarised): from 13 s (60 atoms, bands at 1 k-point) to 22 min (180 atoms, bands at 18 k-points, cell with vacuum) on 16 vCPUs (AMD EPYC), summing to 32 min.", "HSE06 single point with band energies (60 atoms, 6 k-points, bands at 5 k-points, spin-polarised): 76 s on 32 vCPUs (AMD EPYC).", "HSE06 single point, out of memory (180 atoms, 2 k-points, spin-polarised, cell with vacuum): 22 s on 16 vCPUs (AMD EPYC).", "HSE06 single point, 2 runs (spin-polarised, cell with vacuum): 4.2 min (60 atoms, 6 k-points) and 11 min (120 atoms, 3 k-points) on 16 vCPUs (AMD EPYC).", "Together these used 168 vCPU-hours.", "These runs were for 4 cuts of its faces together."]}}